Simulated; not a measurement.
{"formula": "Ag8SnSe6", "space_group": "Pmn2_1", "property": "relaxed structure and ground state", "method": {"name": "LDA", "program": "dft", "in_general": "The crystal is relaxed with density functional theory in a plane-wave PAW code, using LDA, the local density approximation, with spin. DFT starts from a learned potential's guess (PET-MAD or PET-OMat) where that lies near the starting structure, and from the starting structure too where the guess goes far. A few collinear magnetic orders are tried wherever a moment survives, and the relaxation keeps the starting symmetry unless such an order lowers it. All this is at 0 K, for perfectly ordered crystals, without zero-point energy, spin–orbit coupling, a Hubbard U or long-range dispersion forces.", "caveats": ["Its PAW files were made for PBE, and in tests two programs' LDA formation energies typically differed by 0.01 eV per atom, and by 0.02 in oxides."]}, "values": {"volume_Å3_per_atom": 21.27, "density_g_per_cm3": 7.58, "formation_energy_eV_per_atom": -0.078, "band_gap_eV": 0.0, "magnetic_order": "none"}, "structure": {"cell": {"a": 7.894, "b": 7.546, "c": 10.712}, "sites": [["Ag", "2a", 0, 0.1287, 0], ["Ag", "2a", 0, 0.2056, 0.4232], ["Ag", "4b", 0.2277, 0.6822, 0.0943], ["Ag", "4b", 0.2157, 0.6131, 0.825], ["Ag", "4b", 0.1878, 0.0374, 0.2189], ["Sn", "2a", 0, 0.7484, 0.4763], ["Se", "2a", 0, 0.3287, 0.1979], ["Se", "2a", 0, 0.4982, 0.6315], ["Se", "2a", 0, 0.7954, 0.9536], ["Se", "2a", 0, 1.0123, 0.618], ["Se", "4b", 0.2367, 0.2521, 0.8465]], "relaxed_in": "LDA", "starting_structure": "a measured one from the Crystallography Open Database", "before_relaxation": {"space_group": "Pmn2_1", "cell": {"a": 7.917, "b": 7.822, "c": 11.045}, "sites": [["Ag", "2a", 0, 0.1106, 0], ["Ag", "2a", 0, 0.2229, 0.4368], ["Ag", "4b", 0.1839, 0.6562, 0.1106], ["Ag", "4b", 0.2044, 0.6023, 0.8099], ["Ag", "4b", 0.2058, 0.0287, 0.2284], ["Sn", "2a", 0, 0.7501, 0.4726], ["Se", "2a", 0, 0.303, 0.1999], ["Se", "2a", 0, 0.497, 0.6628], ["Se", "2a", 0, 0.784, 0.9569], ["Se", "2a", 0, 0.992, 0.6109], ["Se", "4b", 0.2387, 0.2485, 0.8506]]}}, "measured": ["The calculation began from the structure of COD 1509989 (Gulay et al., Journal of Alloys and Compounds, 2002, doi:10.1016/S0925-8388(01)01970-3)."], "notes_on_the_results": {"notes": ["Relaxed Ag₈SnSe₆: space group Pmn2_1, 30 atoms in the primitive cell, 21.27 Å³ per atom, 7.58 g/cm³", "Neighbours: Ag1 has 4 Se (1 at 2.56, 1 at 2.60 and 2 at 2.66 Å) and 2 Ag at 2.86 Å [AgSe₄, with angles of 89, 103, 108 and 137°]. Ag2 has 3 Se (1 at 2.55, 1 at 2.59 and 1 at 3.14 Å) and 6 Ag (2 at 2.83, 2 at 2.93 and 2 at 2.95 Å). Ag3 has 5 Se (3 at 2.50 to 2.76 and 2 at 3.16 to 3.40 Å) and 4 Ag at 2.93 to 3.36 Å. Ag4 has 4 Se at 2.59 to 2.82 Å and 3 Ag (1 at 2.83, 1 at 2.93 and 1 at 2.97 Å) [AgSe₄, with angles of 78 to 138°]. Ag5 has 3 Se (1 at 2.64, 1 at 2.66 and 1 at 2.72 Å) and 5 Ag at 2.86 to 3.01 Å. Sn has 4 Se (3 at 2.50 and 1 at 2.52 Å) [SnSe₄ tetrahedron, angles 101 to 112°]. Se1 has 8 Ag (6 at 2.59 to 2.66 and 2 at 3.40 Å). Se2 has 1 Sn at 2.52 Å and 5 Ag (2 at 2.58, 2 at 2.82 and 1 at 3.14 Å). Se3 has 5 Ag (2 at 2.50, 1 at 2.56 and 2 at 2.59 Å). Se4 has 1 Sn at 2.50 Å and 5 Ag (1 at 2.55, 2 at 2.72 and 2 at 3.16 Å). Se5 has 1 Sn at 2.50 Å and 4 Ag at 2.64 to 2.76 Å. The shortest Ag–Sn distance is 3.50 Å.", "DFT ends in this structure both from the starting structure and from a learned potential's guess.", "Formation energy: −0.078 eV per atom, from fcc Ag (space group Fm-3m), white Sn (space group I4_1/amd; LDA puts this form 18 meV per atom lower than grey Sn) and trigonal Se (space group P3_121).", "Magnetism: no moments. No lower state came from starting with parallel spins.", "Band gap (LDA): none, or under 0.05 eV, as the valence and conduction bands touch or nearly do. The density of states at the Fermi level, averaged over about 0.1 eV, is under 0.02 per eV per atom."]}, "run_times": {"this_calculation": ["The learned potential PET-MAD, first guess at the structure, which DFT may not use (30 atoms): 13 s on 4 vCPUs (AMD EPYC).", "LDA single point, 3 runs (30 atoms): from 61 s (72 k-points, light settings) to 85 s (18 k-points, spin-polarised) on 4 vCPUs (AMD EPYC), summing to 3.7 min.", "LDA single point, 3 runs (30 atoms): from 35 s (72 k-points, spin-polarised, light settings) to 47 s (150 k-points) on 16 vCPUs, summing to 2.1 min.", "LDA relaxation, 2 runs (30 atoms, 6 steps): 29 s (24 k-points) and 85 s (72 k-points) on 16 vCPUs (AMD EPYC).", "LDA single point with band energies, 3 runs (30 atoms, 72 k-points): from 21 s (bands at 14 k-points) to 98 s (bands at 102 k-points) on 16 vCPUs, summing to 2.7 min.", "Together these used 2.0 vCPU-hours."]}}